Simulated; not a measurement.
{"formula": "FeRu3Si2", "space_group": "P4/mmm", "property": "altermagnetism and spin splitting", "method": {"name": "r²SCAN", "program": "dft", "known_error": "Its classing of a given order agreed with a second analysis for all 137 antiferromagnets in our tests, so it is as sure as the calculated order and structure."}, "notes": ["The remaining notes are on the crystal's structure and ground state.", "r²SCAN puts the magnetic metals Cr, Fe and Co too low in energy beside many of their compounds, so one that has been made can seem unstable, most of all where that element is among its competing phases.", "r²SCAN can give a metal moments that are too large, or that the real one lacks, and can choose the wrong order."], "structure": {"cell": {"a": 2.929, "c": 8.822}, "sites": [["Fe", "1a", 0, 0, 0], ["Ru", "1d", 0.5, 0.5, 0.5], ["Ru", "2h", 0.5, 0.5, 0.1773], ["Si", "2g", 0, 0, 0.3315]], "relaxed_in": "r²SCAN", "starting_structure": "a calculated one from the Alexandria database"}, "values": {"is_altermagnet": false, "largest_spin_moment_within_a_sphere_μB": 3.35}, "ground_state": {"method": "r²SCAN", "program": "dft", "energy_above_hull_meV_per_atom": 57, "magnetic_order": "antiferromagnetic"}, "notes_on_the_results": {"notes": ["In the calculated order, spins are parallel out to 8.79 Å, and opposed in all of the Fe–Fe pairs at 8.82 Å and in none at 9.26 Å. The real crystal's pattern can be another.", "It isn't an altermagnet, since a translation takes one spin's atoms to the other's, which makes the two spins' bands the same at every k-point. None of the orders that were searched is one."]}}